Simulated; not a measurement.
{"formula": "MnAl3", "space_group": "I4/mmm", "property": "magnetic moments under pressure", "method": {"name": "r²SCAN, from cells of slightly less and more volume with the shape and atoms relaxed, at 0 K", "program": "dft", "known_error": "In our tests of r²SCAN on three strongly magnetic metals, the net moment's fall with pressure was within 12% of the measured one in two of them, but three times too small in YFe₂, and in 29 crystals whose d ln m/d ln V was 1 or more, another meta-GGA found no magnetic order in half, and typically differed by a factor of two in the rest."}, "notes": ["The remaining notes are on the crystal's structure and ground state.", "r²SCAN can give a metal moments that are too large, or that the real one lacks, and can choose the wrong order."], "values": {"log_moment_slope_with_log_volume": 2.36, "hydrostatic_bulk_modulus_GPa": 80.4}, "structure": {"cell": {"a": 3.827, "c": 7.852}, "sites": [["Mn", "2a", 0, 0, 0], ["Al", "2b", 0, 0, 0.5], ["Al", "4d", 0, 0.5, 0.25]], "relaxed_in": "r²SCAN", "starting_structure": "a calculated one from the Open Quantum Materials Database"}, "ground_state": {"method": "r²SCAN", "program": "dft", "energy_above_hull_meV_per_atom": 4, "magnetic_order": "antiferromagnetic"}, "notes_on_the_results": {"notes": ["With 2% less and more volume (steps of 0.02 in ln V), and the shape and atoms relaxed, in the same magnetic order, the pressure changes by +1.67 and −1.54 GPa, which is a bulk modulus of 80.4 GPa. Each 1% of volume changes a by 0.33% and c by 0.34%.", "The integral of the spin density's size, which is 0.87 μB per atom, changes by −4.95% when squeezed and by +4.49% when stretched, so d ln m/d ln V is 2.36."]}, "run_times": {"this_property": ["r²SCAN relaxation in a fixed cell, 5 runs (8 atoms, 810 k-points, spin-polarised, 1 step): 5 to 8 s each on 16 vCPUs (AMD EPYC), summing to 35 s."]}}